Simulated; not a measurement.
{"formula": "Ba7PtAu4", "space_group": "Cm", "property": "electric field gradients and quadrupole couplings", "method": {"name": "r²SCAN", "program": "dft", "known_error": "These runs use's own PAW data, which differ from the ground state's."}, "notes": ["The gradients are for atoms at rest. Vzz is the tensor's principal value of largest size. A coupling is the size of eQVzz/h, for the isotope's tabulated quadrupole moment Q (Stone, IAEA, INDC(NDS)-0833, 2021). A site's number counts its element's sites in the structure's order.", "Spin–orbit coupling is left out, which can move the gradients at and beside Pt and Au. In our tests it moved some heavy elements' by next to nothing, and Bi's in Bi₂Se₃ by over half.", "We haven't compared a gradient at Pt with measurement, so the known error doesn't cover it."], "caution": "Some of these results are doubtful; see the notes after them.", "structure": {"cell": {"a": 15.363, "b": 4.586, "c": 13.974, "beta": 105.17}, "sites": [["Ba", "2a", 0, 0, 0], ["Ba", "2a", 0.0735, 0, 0.5588], ["Ba", "2a", 0.2891, 0, 0.4122], ["Ba", "2a", 0.3815, 0, 0.7279], ["Ba", "2a", 0.5386, 0, 0.2708], ["Ba", "2a", 0.6914, 0, 0.8261], ["Ba", "2a", 0.7635, 0, 0.1359], ["Pt", "2a", 0.1489, 0, 0.203], ["Au", "2a", 0.0366, 0, 0.7784], ["Au", "2a", 0.3361, 0, 0.9652], ["Au", "2a", 0.7349, 0, 0.5884], ["Au", "2a", 0.9166, 0, 0.3493]], "relaxed_in": "r²SCAN", "starting_structure": "a calculated one from the Alexandria database"}, "values": {"sites": {"Ba1": {"Vzz_1e21_V_per_m2": -4.02, "asymmetry": 0.64, "isotope": "137Ba", "quadrupole_coupling_size_MHz": 23.0, "highest_NQR_line_MHz": 12.2}, "Ba2": {"Vzz_1e21_V_per_m2": -2.97, "asymmetry": 0.43, "isotope": "137Ba", "quadrupole_coupling_size_MHz": 16.9, "highest_NQR_line_MHz": 8.73}, "Ba3": {"Vzz_1e21_V_per_m2": 1.9, "asymmetry": 0.17, "isotope": "137Ba", "quadrupole_coupling_size_MHz": 10.8, "highest_NQR_line_MHz": 5.44}, "Ba4": {"Vzz_1e21_V_per_m2": 4.7, "asymmetry": 0.25, "isotope": "137Ba", "quadrupole_coupling_size_MHz": 26.8, "highest_NQR_line_MHz": 13.6}, "Ba5": {"Vzz_1e21_V_per_m2": 9.47, "asymmetry": 0.04, "isotope": "137Ba", "quadrupole_coupling_size_MHz": 54.0, "highest_NQR_line_MHz": 27.0}, "Ba6": {"Vzz_1e21_V_per_m2": 4.59, "asymmetry": 0.11, "isotope": "137Ba", "quadrupole_coupling_size_MHz": 26.2, "highest_NQR_line_MHz": 13.1}, "Ba7": {"Vzz_1e21_V_per_m2": 4.44, "asymmetry": 0.52, "isotope": "137Ba", "quadrupole_coupling_size_MHz": 25.4, "highest_NQR_line_MHz": 13.2}, "Pt": {"Vzz_1e21_V_per_m2": -2.6, "asymmetry": 0.53}, "Au1": {"Vzz_1e21_V_per_m2": -5.8, "asymmetry": 0.71, "Vzz_axis": "towards a neighbouring Ba", "isotope": "197Au", "quadrupole_coupling_size_MHz": 76.8, "highest_NQR_line_MHz": 41.5}, "Au2": {"Vzz_1e21_V_per_m2": -9.46, "asymmetry": 0.57, "Vzz_axis": "at 89° to its shortest bond (to Ba)", "isotope": "197Au", "quadrupole_coupling_size_MHz": 125, "highest_NQR_line_MHz": 65.8}, "Au3": {"Vzz_1e21_V_per_m2": -12.4, "asymmetry": 0.48, "Vzz_axis": "at 88° to its shortest bond (to Ba)", "isotope": "197Au", "quadrupole_coupling_size_MHz": 164, "highest_NQR_line_MHz": 85.0}, "Au4": {"Vzz_1e21_V_per_m2": 3.1, "asymmetry": 0.37, "Vzz_axis": "at 67° to its shortest bond (to Ba)", "isotope": "197Au", "quadrupole_coupling_size_MHz": 41.0, "highest_NQR_line_MHz": 20.9}}}, "ground_state": {"method": "r²SCAN", "program": "dft", "energy_above_hull_meV_per_atom": 21, "magnetic_order": "none"}, "notes_on_the_results": {"notes": ["At Au4, a coarser mesh of k-points changes the gradient by 5%.", "By Löwdin's projections in the DFT code, Au1's d orbitals hold 9.69 electrons, and dxy + dx²−y² − (dxz + dyz)/2 − dz² is 0.00, with z along the axis of Vzz; Au2's d orbitals hold 9.74 electrons, and dxy + dx²−y² − (dxz + dyz)/2 − dz² is −0.01, with z along the axis of Vzz; Au3's d orbitals hold 9.73 electrons, and dxy + dx²−y² − (dxz + dyz)/2 − dz² is −0.01, with z along the axis of Vzz. These counts move charge from anions to cations, so they compare only between sites with like neighbours, and to about 0.03 electron. A positive imbalance makes Vzz more positive, but uneven p orbitals, which aren't counted, often outweigh it.", "The gradient at Pt is what is left of large parts that cancel.", "The gradient at Au1, Au2, Au3 and Au4 is less sure than the known error says. Those of linear gold(I) were 11 to 38% too small, and those of square-planar gold(III) up to 1.9 mm/s off, most of all where the measured one is near zero.", "At Ba1, Ba2, Ba3, Ba4, Ba5, Ba6, Ba7 and Pt, a coarser mesh of k-points may change the gradient by up to a quarter, or by 0.04 × 10²¹ V/m² where it is small."]}, "run_times": {"this_property": ["r²SCAN single point with electric field gradients (12 atoms, 480 k-points): 42 s on 16 vCPUs (AMD EPYC).", "r²SCAN single point with electric field gradients on a coarser k-mesh as a check (12 atoms, 225 k-points): 2.4 min on 4 vCPUs (Intel Xeon).", "r²SCAN single point (12 atoms, 225 k-points): 47 s on 16 vCPUs (AMD EPYC).", "Together these used 33 vCPU-minutes."]}}